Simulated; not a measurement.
{"formula": "BaPr2ZnO5", "space_group": "I4/mcm", "property": "surface energy and band edges", "of": {"face": "(1 0 2)", "termination": "Pr, with O at 0.23 Å beneath it as cut"}, "method": {"name": "r²SCAN on a slab, with HSE06 for the band edges that are marked so", "program": "our DFT code", "known_error": "In our tests on ten faces, ionisation energies were on average 0.4 eV off in HSE06 and 0.8 in r²SCAN, and up to 1.1 and 1.7 too low (MgO), and seven faces' affinities 0.3 and 0.4 eV off on average, and up to 0.9 and 1.2; the surface energy is untested."}, "notes": ["The band edges are the crystal's own, and leave out the face's states in the gap.", "The cut breaks 13.1 Pr–O (2.34 to 2.66 Å), 9.8 Ba–O (2.90 to 2.96 Å) and 3.3 Zn–O (1.95 Å) bonds per nm², for the two new faces together.", "The band edges leave out the 4f levels of Pr, which may really lie in the gap and set the ionisation energy or the affinity.", "The slab is bare and stoichiometric. A learned potential (PET-OMat) chose its cut and starting positions, from which r²SCAN relaxed it, with its middle held. A reconstruction may have been missed.", "The remaining notes are on the crystal's structure and ground state.", "Pr is calculated as trivalent, with its 4f electrons held in the core, so their moment and levels are left out. Its PAW file is pslibrary's, regenerated with an added f projector that was set by agreement with VASP.", "Pr's filled 4f level can really lie above the anions' bands, and narrow the gap greatly.", "The gap in r²SCAN is usually too narrow, unless a real 4f level lies inside it."], "caution": "Some of these results are doubtful; see the notes after them.", "values": {"surface_energy_J_per_m2": 1.1, "ionisation_energy_eV": 4.23, "electron_affinity_eV": 0.78, "ionisation_energy_hse06_eV": 4.89, "electron_affinity_hse06_eV": 0.41, "gap_at_face_eV": 3.23, "empty_surface_states_below_conduction_bottom_eV": 0.22, "tensile_surface_stress_averaged_over_directions_N_per_m": 0.3, "outer_atoms_move_out_from_slab_middle_A": {"Pr": -0.16}}, "structure": {"cell": {"a": 6.831, "c": 11.589}, "sites": [["Ba", "4a", 0, 0, 0.25], ["Pr", "8h", 0.1724, 0.6724, 0], ["Zn", "4b", 0, 0.5, 0.25], ["O", "4c", 0, 0, 0], ["O", "16l", 0.144, 0.644, 0.3677]], "relaxed_in": "r²SCAN", "starting_structure": "a calculated one from the Open Quantum Materials Database", "slab": {"atoms": 144, "thickness_A": 17.7, "surface_cell": {"a": 6.83, "b": 17.92, "gamma": 90.0}}}, "ground_state": {"method": "r²SCAN", "program": "our DFT code", "energy_above_hull_meV_per_atom": 0, "magnetic_order_without_4f_moments": "none"}, "notes_on_the_results": {"notes": ["The lowest of the face's empty states lies only 1.00 eV under the vacuum level, and so may reach well outside the face.", "The surface stress isn't converged with thickness: a thinner slab gives 0.0 N/m."]}, "run_times": {"this_property": ["The learned potential PET-OMat, first guess at the structure, which DFT may not use (18 atoms): 11 s on 4 vCPUs (AMD EPYC).", "The learned potential PET-OMat, screening and relaxations of candidate slabs, 3 runs (at most 128 atoms): from 2.1 min (1 face) to 12 min (12 faces) on 16 vCPUs (AMD EPYC), summing to 17 min.", "Our DFT code, r²SCAN relaxation in a fixed cell, 8 runs (cell with vacuum): from 39 s (90 atoms, 3 k-points, 5 steps) to 1.8 min (108 atoms, 6 k-points, 6 steps) on 16 vCPUs (AMD EPYC), summing to 9.7 min.", "Our DFT code, r²SCAN single point, 14 runs: from 12 s (36 atoms, 30 k-points) to 1.7 min (144 atoms, 6 k-points, cell with vacuum) on 16 vCPUs (AMD EPYC), summing to 8.5 min.", "Our DFT code, r²SCAN single point, 2 runs (18 atoms): 27 s (63 k-points) and 38 s (66 k-points) on 4 vCPUs (AMD EPYC).", "Our DFT code, r²SCAN single point with band energies, 4 runs (cell with vacuum): from 2.4 min (108 atoms, 6 k-points, bands at 17 k-points) to 3.6 min (144 atoms, 6 k-points, bands at 14 k-points) on 16 vCPUs (AMD EPYC), summing to 11 min.", "Our DFT code, r²SCAN single point with band energies (18 atoms, 3×3×3 k-mesh, bands at 1 k-point): 9 s on 4 vCPUs (AMD EPYC).", "Our DFT code, HSE06 single point with band energies (18 atoms, 3×3×3 k-mesh, bands at 2 k-points): 48 s on 16 vCPUs (AMD EPYC).", "Our DFT code, HSE06 single point, 3 runs (2 k-points, cell with vacuum): from 12 min (72 atoms) to 29 min (90 atoms) on 32 vCPUs (AMD EPYC), summing to 55 min.", "Our DFT code, HSE06 single point (54 atoms, 4 k-points, cell with vacuum): 69 min on 16 vCPUs (AMD EPYC).", "Together these used 60 vCPU-hours.", "These runs were for 4 cuts of its faces together."]}}